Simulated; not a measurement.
{"formula": "SnN2Se2", "space_group": "C2/m", "property": "phonon spectrum", "method": {"name": "harmonic phonons by finite displacements in r²SCAN+rVV10", "program": "The DFT code for the forces and phonopy 4.13 for the dynamical matrices, with our own scripts for the force constants, their interpolation and the sums", "known_error": "In our tests of r²SCAN on insulators without moments, the highest optical frequency at Γ, without any longitudinal shift, was typically 1.3% from the measured one (91 crystals) and the entropy at 298 K 1.2% (62), with nine in ten within about 6 and 4%, but one soft polar mode was 30% too low. Those tests had phonopy's usual interpolation, and not this one, which hasn't been tested against measurement. It's least sure for the softest sound waves, which it can make too stiff or too soft, and so for the displacements, above all in layers, chains or molecules."}, "notes": ["The force constants are from frozen waves at 6 distinct wavevectors, on a superlattice that is at least 7 Å across. One further wave was calculated apart, and the interpolation doesn't use it.", "The LO–TO splitting is from Born charges and ε∞ found by perturbation theory with r²SCAN.", "The sums over the modes are given whether or not the crystal survives to each temperature, and leave out anharmonicity and thermal expansion.", "An instability between the calculated wavevectors could be missed, as could a weak one to a uniform strain.", "The Debye temperature is that of a Debye spectrum with the same mean frequency, and can lie far from the usual one, which rests on the sound waves.", "Wavevectors q are in the reciprocal axes of the conventional cell.", "The values leave out spin–orbit coupling."], "caution": "Some of these results are doubtful; see the notes after them.", "structure": {"cell": {"a": 6.612, "b": 3.814, "c": 9.873, "beta": 97.88}, "sites": [["Sn", "2a", 0, 0, 0], ["N", "4i", 0.0544, 0, 0.463], ["Se", "4i", 0.3662, 0, 0.1611]], "relaxed_in": "r²SCAN+rVV10", "starting_structure": "a calculated one from the Alexandria database"}, "values": {"has_imaginary_modes": null, "highest_frequency_cm-1": 2401, "optical_frequencies_at_gamma_cm-1": [32, 44, 73, 85, 113, 114, 117, 150, 150, 191, 260, 2399], "frequencies_at_zone_boundary_cm-1": {"q = (0, 0, 1/2)": [9, 12, 20, 31, 42, 69, 86, 114, 114, 116, 150, 150, 191, 263, 2399], "q = (1, 0, 0)": [33, 61, 65, 70, 74, 78, 94, 109, 133, 152, 159, 181, 182, 228, 2401], "q = (1, 0, 1/2)": [35, 60, 69, 70, 76, 76, 94, 109, 133, 152, 159, 181, 182, 228, 2401], "q = (1/2, 1/2, 0)": [41, 48, 60, 69, 76, 89, 104, 110, 133, 152, 159, 182, 182, 228, 2400], "q = (1/2, 1/2, 1/2)": [41, 42, 65, 67, 76, 88, 107, 109, 133, 152, 159, 182, 182, 228, 2400]}, "dispersion_cm-1": {"(ζ, 0, 0)": {"ζ = 0": [0, 0, 0, 32, 44, 73, 85, 113, 114, 117, 150, 191, 210, 260, 2399], "ζ = 1/4*": [17, 28, 38, 45, 56, 71, 83, 113, 114, 132, 151, 188, 219, 250, 2400], "ζ = 1/2*": [38, 42, 53, 53, 69, 80, 96, 106, 112, 154, 156, 182, 214, 235, 2400], "ζ = 3/4*": [37, 54, 63, 68, 69, 78, 97, 110, 122, 158, 165, 177, 188, 231, 2401], "ζ = 1": [33, 61, 65, 70, 74, 78, 94, 109, 133, 152, 159, 181, 182, 228, 2401]}, "(0, ζ, 0)": {"ζ = 0": [0, 0, 0, 32, 44, 73, 85, 113, 114, 117, 150, 191, 211, 260, 2399], "ζ = 1/4*": [30, 38, 46, 51, 68, 85, 87, 112, 119, 137, 160, 184, 225, 232, 2399], "ζ = 1/2*": [36, 46, 52, 70, 90, 101, 104, 119, 133, 134, 171, 176, 195, 212, 2400], "ζ = 3/4*": [35, 41, 61, 69, 86, 93, 114, 124, 139, 139, 161, 175, 191, 207, 2401], "ζ = 1": [33, 61, 65, 70, 74, 78, 94, 109, 133, 152, 159, 181, 182, 228, 2401]}, "(0, 0, ζ)": {"ζ = 0": [0, 0, 0, 32, 44, 73, 85, 113, 114, 117, 150, 150, 191, 263, 2399], "ζ = 1/8*": [4, 5, 7, 32, 44, 72, 85, 113, 114, 117, 150, 150, 191, 263, 2399], "ζ = 1/4*": [7, 9, 14, 32, 43, 71, 86, 113, 114, 117, 150, 150, 191, 263, 2399], "ζ = 3/8*": [9, 11, 19, 31, 42, 70, 86, 113, 114, 116, 150, 150, 191, 263, 2399], "ζ = 1/2": [9, 12, 20, 31, 42, 69, 86, 114, 114, 116, 150, 150, 191, 263, 2399]}}, "density_of_states": {"bin_width_cm-1": 200, "percent_of_modes": [84, 9, 0, 0, 0, 0, 0, 0, 0, 0, 0, 4, 3]}, "mean_frequency_cm-1": 267, "mean_frequency_by_element_cm-1": {"Sn": 136, "N": 458, "Se": 141}, "debye_temperature_of_the_mean_frequency_K": 512, "widest_gap_cm-1": 2136, "branch_groups": [{"branches": 14, "range_cm-1": [0, 263], "kinetic_energy_percent": {"Se": 43, "N": 36, "Sn": 21}}, {"branches": 1, "range_cm-1": [2399, 2401], "kinetic_energy_percent": {"N": 100}}], "zero_point_energy_meV_per_atom": 49.6, "vibrational_free_energy_meV_per_atom": {"50 K": 48, "100 K": 41, "200 K": 15, "298 K": -23, "600 K": -179, "1000 K": -443}, "vibrational_entropy_J_per_K_mol_atoms": {"50 K": 7.8, "100 K": 18.2, "200 K": 32.2, "298 K": 41.1, "600 K": 57.1, "1000 K": 69.1}, "isochoric_heat_capacity_J_per_K_mol_atoms": {"50 K": 11.4, "100 K": 18.2, "200 K": 21.7, "298 K": 22.6, "600 K": 23.3, "1000 K": 23.9}, "isochoric_specific_heat_at_298_K_J_per_g_K": 0.37, "mean_on_site_force_constant_N_per_m": {"Sn": 164, "N": 796, "Se": 105}, "rms_displacement_along_one_axis_at_298_K_Å": null, "rms_displacement_along_one_axis_at_0_K_Å": null, "rms_displacement_by_axis_at_298_K_Å": null}, "ground_state": {"method": "r²SCAN+rVV10", "program": "dft", "energy_above_hull_meV_per_atom": 16, "magnetic_order": "none"}, "notes_on_the_results": {"notes": ["For the interpolation, each force constant, apart from the dipoles' part, which is summed by Ewald's method, is shared among its pair's periodic images, with weights that fall as the seventh power of their distance, and the shares are then adjusted to meet Born and Huang's conditions of rotational invariance and zero stress. That leaves the modes at the superlattice's own wavevectors as they were calculated.", "Calculated apart, the lowest mode is 14 cm⁻¹ at q = (1/4, 0, −1/8), where the interpolation gives 17.", "The optical frequencies at Γ are without the shift of the longitudinal modes, which takes none above the highest.", "The zone's boundary is listed only where a wave doubles the cell. The softest mode there has 57% of its kinetic energy on Se and 43% on Sn, and moves the atoms mostly along a.", "A mode at Γ or on the zone's boundary is too soft, beside the calculation's noise, to be sure of its frequency or that it's real, so the displacements are unsettled and may be far off, and the sums at 50 to 200 K are less sure than the rest.", "The dispersion's lines are in the reciprocal axes of the conventional cell, and run from Γ up to the wave that doubles the primitive cell. A point with * is interpolated, which is least sure for the lowest branches, and can make a real mode imaginary, or an imaginary one real. At ζ = 0 the longitudinal modes have their shift for that direction. On a superlattice under 10 Å across, a low mode with * can be off by half or more, as one was in our test of HfVGe.", "The remaining notes are on the crystal's structure and ground state.", "At its size, the gap in r²SCAN+rVV10 is typically 20 to 40% too narrow, by our tests, and can be under half the real one."]}, "run_times": {"this_property": ["r²SCAN+rVV10 single point, 14 runs (5 atoms): from 7 s to 24 s (both of those: 192 k-points) on 4 vCPUs (AMD EPYC), summing to 3.6 min.", "r²SCAN+rVV10 single point, 41 runs: from 9 s (10 atoms, 96 k-points) to 49 s (40 atoms, 40 k-points) on 16 vCPUs (AMD EPYC), summing to 11 min.", "r²SCAN DFPT permittivity and Born charges with their ground state (5 atoms, 192 k-points, 720-point k-mesh for the density and further k-points of its own for the field's response): 48 s on 16 vCPUs (AMD EPYC).", "phonopy, phonon spectrum and thermal properties from given force constants (5 atoms): 2 s on 4 vCPUs (AMD EPYC).", "phonopy, phonon spectrum and thermal properties from given force constants (5 atoms): 12 s on 1 vCPU (Intel Xeon).", "phonopy, phonon density of states from given force constants (5 atoms): 5 s on 1 vCPU (Intel Xeon).", "phonopy, phonon dispersion from given force constants (5 atoms): 1 s on 1 vCPU (Intel Xeon).", "Together these used 3.3 vCPU-hours."]}}